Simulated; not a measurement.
{"series": "Cd through openings in monolayer 1T-ZrS₂", "what_changes": "the opening", "about": "These values are gathered from the members' own records, and the series may have further members that aren't given here. A pair of members is compared in the methods that have both. The methods disagree on it if two put it in opposite orders, each by more than any stated margin, and it's otherwise too close to tell if one is within that margin. Signs are counted likewise. A percentage is null where the mean size is within the margin. Agreement between methods doesn't show that they're right.", "quantities": [{"quantity": "the barrier for one neutral atom to pass through, from where it lands on the upper face (0 where it falls into the opening; a low one can hide a deep trap, as it leaves out the energy to get away), in eV", "methods_and_checks": ["Plane-wave PAW DFT in our DFT code, on a neutral, free-standing sheet. r²SCAN+rVV10 (in TaS₂ and NbS₂, rev-vdW-DF2) relaxed the minima and paths, which the learned potential PET-MAD-S 1.6 proposed, and the other functionals are single points at its structures. The barriers are unchecked, as we found no measured one for a metal's passage through a known opening. Against related measurements, mostly on supported sheets or bulk crystals, r²SCAN+rVV10 missed two of our marks. Taking a top under the free atom's energy plus 0.3 eV as passable, it gave 4 of 5 reported outcomes (3 of them inferred with DFT's help), but not the only one that was blocked, Au at bilayer silica. For K on graphene it gave a binding 46% (0.46 eV) stronger, and a height just over 7% lower, than those on graphite, against marks of 25% and 7%. It met our marks on 6 bond lengths in graphene's holes (1.2% off on average; 4 are EXAFS fits of N-doped carbon powders) and on adatoms' sites and magnetism (5 of 6 right, but not Co's site). The search can miss a lower path or minimum. A second one, with other random starts and twice the effort, moved 5 of 58 random cases' barriers by over 0.1 eV: one down by 0.4 eV (53%), and four up by 8 to 14%. Another learned potential led DFT to a barrier over 0.1 eV lower in 2 of 27 (by 4 to 5%), and to such a deeper minimum in 1 of 28 (by 7% of its binding). Cells about twice as large moved 10 barriers by 0.05 eV on average (1.5% of their mean, but 45% of the smallest), and their binding energies by up to 7%, though the cases that depend most on the k-mesh weren't among them. In 4 cases VASP, on the same structures, differed by up to 0.02 eV in the barrier (at most 8%) and up to 0.13 eV in the binding energy (29% of that one)."], "members": [{"member": "no defect", "note": "In r²SCAN+rVV10 the cell's moment is 0 μB at the upper landing and 2 at the top, so the barrier assumes that the spin changes freely on the way. The finer k-mesh moved r²SCAN+rVV10's binding energy from 0.35 to 0.30 eV, so it probably depends on the cell's size too. The finer k-mesh moved r²SCAN+rVV10's barrier from 3.56 to 4.01 eV, so it probably depends on the cell's size too.", "r²SCAN+rVV10": 4.01, "HSE06+rVV10": 4.04, "rev-vdW-DF2": 3.9, "RPBE": 3.98}, {"member": "one S vacancy in the upper face", "note": "In r²SCAN+rVV10 the cell's moment is 2 μB at the upper landing and 0 at the top, so the barrier assumes that the spin changes freely on the way.", "r²SCAN+rVV10": 3.17, "HSE06+rVV10": 3.13, "rev-vdW-DF2": 3.15, "RPBE": 3.34}, {"member": "two S vacancies, one in each face and as close as they can be", "r²SCAN+rVV10": 1.63, "HSE06+rVV10": 1.56, "rev-vdW-DF2": 1.55, "RPBE": 1.86}], "agreement": {"margin": 0.1, "all methods": {"on_each_member's_sign": {"agree": 3, "disagree": 0}, "on_each_pair's_order": {"agree": 3, "disagree": 0}}, "HSE06+rVV10 against r²SCAN+rVV10": {"on_each_member's_sign": {"agree": 3, "disagree": 0}, "on_each_pair's_order": {"agree": 3, "disagree": 0}, "mean_difference": -0.0267, "mean_absolute_difference_as_percent_of_the_mean_size": 1.6, "mean_absolute_difference_in_changes_between_members_as_percent_of_their_mean_size": 4.2}, "rev-vdW-DF2 against r²SCAN+rVV10": {"on_each_member's_sign": {"agree": 3, "disagree": 0}, "on_each_pair's_order": {"agree": 3, "disagree": 0}, "mean_difference": -0.07, "mean_absolute_difference_as_percent_of_the_mean_size": 2.4, "mean_absolute_difference_in_changes_between_members_as_percent_of_their_mean_size": 3.8}, "RPBE against r²SCAN+rVV10": {"on_each_member's_sign": {"agree": 3, "disagree": 0}, "on_each_pair's_order": {"agree": 3, "disagree": 0}, "mean_difference": 0.123, "mean_absolute_difference_as_percent_of_the_mean_size": 4.9, "mean_absolute_difference_in_changes_between_members_as_percent_of_their_mean_size": 10.9}}}, {"quantity": "the atom's binding energy in the deepest minimum that was found at the opening with the sheet's atoms in their places, from the free atom (positive where it binds), in eV", "methods_and_checks": ["Plane-wave PAW DFT in our DFT code, on a neutral, free-standing sheet. r²SCAN+rVV10 (in TaS₂ and NbS₂, rev-vdW-DF2) relaxed the minima and paths, which the learned potential PET-MAD-S 1.6 proposed, and the other functionals are single points at its structures. The barriers are unchecked, as we found no measured one for a metal's passage through a known opening. Against related measurements, mostly on supported sheets or bulk crystals, r²SCAN+rVV10 missed two of our marks. Taking a top under the free atom's energy plus 0.3 eV as passable, it gave 4 of 5 reported outcomes (3 of them inferred with DFT's help), but not the only one that was blocked, Au at bilayer silica. For K on graphene it gave a binding 46% (0.46 eV) stronger, and a height just over 7% lower, than those on graphite, against marks of 25% and 7%. It met our marks on 6 bond lengths in graphene's holes (1.2% off on average; 4 are EXAFS fits of N-doped carbon powders) and on adatoms' sites and magnetism (5 of 6 right, but not Co's site). The search can miss a lower path or minimum. A second one, with other random starts and twice the effort, moved 5 of 58 random cases' barriers by over 0.1 eV: one down by 0.4 eV (53%), and four up by 8 to 14%. Another learned potential led DFT to a barrier over 0.1 eV lower in 2 of 27 (by 4 to 5%), and to such a deeper minimum in 1 of 28 (by 7% of its binding). Cells about twice as large moved 10 barriers by 0.05 eV on average (1.5% of their mean, but 45% of the smallest), and their binding energies by up to 7%, though the cases that depend most on the k-mesh weren't among them. In 4 cases VASP, on the same structures, differed by up to 0.02 eV in the barrier (at most 8%) and up to 0.13 eV in the binding energy (29% of that one)."], "members": [{"member": "no defect", "note": "The finer k-mesh moved r²SCAN+rVV10's binding energy from 0.35 to 0.30 eV, so it probably depends on the cell's size too. The finer k-mesh moved r²SCAN+rVV10's barrier from 3.56 to 4.01 eV, so it probably depends on the cell's size too.", "r²SCAN+rVV10": 0.3, "HSE06+rVV10": 0.22, "rev-vdW-DF2": 0.18, "RPBE": -0.22}, {"member": "one S vacancy in the upper face", "r²SCAN+rVV10": 1.17, "HSE06+rVV10": 1.17, "rev-vdW-DF2": 0.9, "RPBE": 0.32}, {"member": "two S vacancies, one in each face and as close as they can be", "r²SCAN+rVV10": 1.11, "HSE06+rVV10": 1.07, "rev-vdW-DF2": 0.95, "RPBE": 0.37}], "agreement": {"margin": 0.1, "all methods": {"on_each_member's_sign": {"disagree": 1}, "on_each_pair's_order": {"disagree": 0, "too_close_to_tell": 1}}, "HSE06+rVV10 against r²SCAN+rVV10": {"on_each_member's_sign": {"agree": 3, "disagree": 0}, "on_each_pair's_order": {"disagree": 0, "too_close_to_tell": 1}, "mean_difference": -0.04, "mean_absolute_difference_as_percent_of_the_mean_size": 4.7, "mean_absolute_difference_in_changes_between_members_as_percent_of_their_mean_size": 9.2}, "rev-vdW-DF2 against r²SCAN+rVV10": {"on_each_member's_sign": {"agree": 3, "disagree": 0}, "on_each_pair's_order": {"disagree": 0, "too_close_to_tell": 1}, "mean_difference": -0.183, "mean_absolute_difference_as_percent_of_the_mean_size": 21.3, "mean_absolute_difference_in_changes_between_members_as_percent_of_their_mean_size": 17.2}, "RPBE against r²SCAN+rVV10": {"on_each_member's_sign": {"disagree": 1}, "on_each_pair's_order": {"disagree": 0, "too_close_to_tell": 1}, "mean_difference": -0.703, "mean_absolute_difference_as_percent_of_the_mean_size": 81.8, "mean_absolute_difference_in_changes_between_members_as_percent_of_their_mean_size": 37.9}}}]}